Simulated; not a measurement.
{"material": "amorphous SiO₂/largely crystalline HfO₂ with an oxide layer of 75% Pa and 25% In", "family": "dipole layers between amorphous silica and largely crystalline hafnia", "design": {"dopant": "In", "codopant": "Pa", "share": 75}, "added_cations_1e14_per_cm2": {"In": 1.81, "Pa": 5.44}, "method": "Learned potentials made this structure. NEP89 quenched the two films, and PET-MAD relaxed them, and then, with every mass set to 25 u, melted the middle of the stack at 5000 K, held it at 3200 K for 4.5 ps, cooled it to 1400 K in 9 ps and then to 100 K, and relaxed it. r²SCAN at 500 eV (PAW, Γ point, dipole correction) then relaxed it for up to 12 steps, towards 0.12 eV/Å. Atoms tagged 0 stayed where the potentials put them, and those tagged 2 moved as one body. The undoped stacks' and crystalline oxides' values were calculated beforehand in the DFT code, with the same PAW files. A threshold shift is the vacuum step of a blank, which is the same stack with a layer of HfO₂, less this stack's.", "check_against_measurements": "This method missed its check: for six elements, differences between mean shifts were 0.32 V off, where 0.25 was allowed and predicting no change gives 0.44. That supports a large change's direction, and not its size. The other quantities are unchecked. No measured shift was compared for In. No measured shift was compared for Pa.", "limits": "There is no silicon channel, gate metal or fixed charge, and the layer was put at the interface by hand. The potentials have no explicit long-range electrostatics. PET-MAD's energies favour large dipoles more than r²SCAN's do, so it probably exaggerates differences between layers. The slab's free faces can set its gap. The melt's height is fixed by an assumed volume for each oxide, which the added thickness mostly repeats.", "note": "This is one small glass. Its step scatters from glass to glass by 0.6 to 1.2 V, depending on the layer, so only the mean of many is a prediction. A state's shares are as the DFT code divides it among the atoms, and another division would give other shares.", "zero_of_the_shifts": "The blank only adds HfO₂ to HfO₂, which should shift nothing, yet its vacuum step lies 0.26 ± 0.05 V from that of the stack with no layer, for an unknown cause. So the zero of these shifts is unsure by about that much, and those from the blank were mostly more negative than the measured ones. This layer's mean shift is negative from the blank and positive from the stack with no layer, so the calculation doesn't show which way it moves a threshold.", "threshold_shift_of_all_cells_V": {"mean": -0.176, "standard_error": 0.06, "cells": 127, "mean_from_the_stack_with_no_layer": 0.085}, "r2SCAN": {"vacuum_step_hafnia_less_silica_eV": -1.528, "slab_gap_eV": 2.861, "highest_filled_state_shares": {"O": 0.81, "Si": 0.0, "Hf": 0.01, "Pa": 0.18, "In": 0.0}, "lowest_empty_state_shares": {"O": 0.12, "Si": 0.0, "Hf": 0.01, "Pa": 0.87, "In": 0.0}, "threshold_shift_V": 0.298, "largest_force_left_eV_per_angstrom": 0.228, "dopants": {"In": {"effective_coordination_number": 3.9, "oxygen_bond_angstrom": 2.085, "share_of_its_oxygens_on_Si": 0.12, "share_of_its_oxygens_on_Hf": 0.88}, "Pa": {"effective_coordination_number": 5.37, "oxygen_bond_angstrom": 2.173, "share_of_its_oxygens_on_Si": 0.08, "share_of_its_oxygens_on_Hf": 0.64}}, "Si_O_Si_bridges": 48, "oxygens_on_one_Si": 1, "O_O_bonds": 0}, "structure_from_the_learned_potentials": {"cell_angstrom": [10.5, 10.5, 30.0], "elements": "O Si O O Si Si O O O O O Si O Si O Si O O Si O O O O Si Si O Si O Si O Si O O O Si Si O O Si O O O Si O Si O Si Si Si O O O Si Si O O O Si O O O O O O O Si O O O O O O O O O Hf Hf O O O O O O O O Hf O O O O O O O Hf O O O O O O Hf Hf O O O O Hf O Hf Hf O O O Hf Hf O O O O Hf O O O Hf O Hf O O O Hf Hf Hf O Hf O Hf O Hf Hf Hf Hf O O Hf O O O O O O Pa O O Pa Pa O Pa Pa O O O O O In O Pa In O O O", "tags": "10000011001001100010110110111100101010111001000100110000111000100000101021221112222212211222121221111221111112211112122111212222222222111122111111111111111111111111111111", "positions_angstrom": [[8.439, 9.41, 9.834], [5.124, 1.172, 6.431], [5.323, 3.706, 8.769], [8.865, 1.651, 6.134], [7.66, 2.62, 6.653], [10.136, 1.412, 7.104], [7.75, 1.299, 12.565], [3.61, 0.374, 10.876], [8.237, 4.099, 6.4], [4.528, 6.225, 8.775], [10.33, 0.471, 12.382], [8.641, 9.618, 8.261], [7.549, 8.554, 5.409], [3.444, 0.972, 12.575], [3.073, 2.504, 12.132], [0.167, 6.698, 8.795], [8.772, 8.165, 7.559], [3.753, 8.69, 9.236], [2.864, 10.035, 9.704], [9.89, 0.076, 7.982], [9.864, 4.259, 10.37], [5.085, 0.966, 12.865], [0.75, 8.021, 7.999], [9.78, 7.307, 11.767], [0.927, 9.821, 11.98], [2.434, 0.303, 8.295], [7.305, 8.686, 10.736], [8.21, 7.834, 11.827], [2.324, 3.466, 11.108], [3.281, 4.307, 10.134], [5.025, 7.752, 8.819], [9.002, 6.321, 5.59], [6.171, 1.778, 10.495], [10.246, 2.674, 8.132], [9.25, 1.643, 12.058], [6.013, 2.256, 8.966], [9.694, 3.095, 12.697], [3.163, 4.462, 7.372], [10.289, 2.818, 9.725], [5.475, 1.901, 16.317], [6.492, 9.8, 11.526], [3.552, 1.296, 6.051], [1.809, 5.321, 7.069], [0.227, 8.419, 12.46], [9.44, 5.14, 6.619], [1.423, 5.681, 8.622], [2.34, 0.419, 6.685], [10.287, 4.434, 11.955], [8.935, 7.883, 5.95], [7.305, 10.165, 7.536], [1.419, 9.652, 10.443], [7.508, 6.071, 14.166], [4.047, 4.688, 8.764], [1.264, 8.144, 6.45], [5.156, 1.198, 8.069], [0.493, 4.634, 6.349], [6.276, 7.819, 9.867], [6.33, 0.875, 11.844], [9.283, 1.759, 10.435], [9.471, 5.82, 8.096], [0.996, 1.225, 6.279], [10.416, 8.448, 5.546], [9.787, 5.87, 12.506], [2.024, 6.709, 6.203], [6.22, 2.295, 5.941], [6.49, 9.203, 6.488], [7.465, 2.416, 8.257], [5.609, 8.139, 7.344], [10.252, 7.133, 10.254], [2.268, 9.375, 6.162], [1.316, 2.541, 10.203], [5.518, 10.246, 5.753], [4.38, 5.027, 24.541], [8.306, 1.06, 20.54], [6.865, 10.276, 22.773], [8.34, 3.276, 24.16], [9.187, 6.935, 20.405], [5.708, 8.7, 20.94], [5.05, 6.46, 18.374], [1.615, 3.273, 22.774], [4.382, 8.525, 24.537], [6.862, 3.277, 22.778], [9.587, 3.285, 22.573], [4.383, 1.526, 24.538], [1.683, 7.867, 15.137], [5.75, 5.027, 23.068], [4.34, 10.278, 22.581], [7.097, 0.93, 18.071], [3.064, 1.88, 20.052], [1.615, 6.773, 22.777], [1.94, 1.521, 24.588], [9.635, 1.528, 24.526], [6.846, 8.952, 18.113], [0.501, 5.024, 23.059], [3.278, 6.166, 13.235], [7.194, 8.528, 24.589], [1.94, 5.021, 24.589], [8.705, 7.535, 16.398], [2.38, 3.417, 17.418], [5.47, 1.328, 20.901], [1.607, 8.158, 19.184], [0.504, 8.522, 23.057], [4.336, 6.778, 22.582], [5.652, 4.99, 21.028], [8.402, 8.977, 20.378], [10.246, 7.161, 18.685], [0.292, 7.234, 16.561], [0.57, 1.341, 16.396], [6.866, 10.238, 19.891], [0.505, 1.522, 23.056], [7.195, 1.525, 24.588], [2.256, 10.191, 12.89], [3.014, 0.758, 17.096], [9.944, 10.325, 20.469], [4.55, 3.347, 20.381], [1.94, 8.524, 24.588], [7.585, 4.904, 17.233], [6.864, 6.776, 22.778], [1.617, 10.274, 22.771], [3.447, 5.158, 17.918], [4.964, 3.552, 18.421], [5.468, 7.954, 13.581], [9.633, 5.029, 24.534], [9.24, 3.094, 20.422], [9.635, 8.525, 24.529], [8.341, 6.774, 24.161], [4.335, 3.282, 22.583], [9.588, 6.777, 22.572], [7.193, 5.026, 24.591], [3.086, 3.272, 24.167], [8.341, 10.275, 24.158], [5.752, 1.526, 23.066], [9.591, 10.277, 22.572], [3.087, 10.272, 24.164], [0.349, 8.382, 20.9], [6.766, 3.015, 17.698], [3.334, 8.129, 20.182], [5.016, 6.816, 20.344], [3.087, 6.772, 24.167], [5.753, 8.527, 23.066], [3.71, 10.398, 20.525], [7.534, 3.32, 19.483], [9.863, 5.035, 20.75], [7.063, 6.885, 17.67], [10.109, 9.724, 15.249], [7.146, 9.99, 15.432], [2.137, 6.659, 17.786], [4.803, 10.261, 18.922], [5.886, 7.416, 16.066], [10.298, 3.121, 18.647], [9.01, 0.369, 16.556], [3.348, 4.962, 19.944], [3.941, 9.248, 15.613], [5.449, 10.26, 16.837], [3.979, 6.935, 14.744], [1.396, 4.454, 12.005], [1.52, 1.689, 18.37], [1.899, 10.035, 15.496], [3.066, 1.324, 14.351], [4.009, 4.867, 15.893], [0.254, 5.385, 16.021], [1.269, 9.068, 17.381], [8.433, 2.441, 16.382], [9.553, 4.11, 16.896], [0.286, 1.664, 20.919], [7.392, 7.89, 14.445], [3.655, 2.768, 15.716], [7.336, 6.656, 19.685], [1.783, 10.195, 19.724], [9.921, 0.215, 18.488]]}, "structure_after_r2SCAN": {"cell_angstrom": [10.5, 10.5, 30.0], "elements": "O Si O O Si Si O O O O O Si O Si O Si O O Si O O O O Si Si O Si O Si O Si O O O Si Si O O Si O O O Si O Si O Si Si Si O O O Si Si O O O Si O O O O O O O Si O O O O O O O O O Hf Hf O O O O O O O O Hf O O O O O O O Hf O O O O O O Hf Hf O O O O Hf O Hf Hf O O O Hf Hf O O O O Hf O O O Hf O Hf O O O Hf Hf Hf O Hf O Hf O Hf Hf Hf Hf O O Hf O O O O O O Pa O O Pa Pa O Pa Pa O O O O O In O Pa In O O O", "tags": "10000011001001100010110110111100101010111001000100110000111000100000101021221112222212211222121221111221111112211112122111212222222222111122111111111111111111111111111111", "positions_angstrom": [[8.448, 9.396, 9.838], [5.124, 1.172, 6.431], [5.323, 3.706, 8.769], [8.865, 1.651, 6.134], [7.66, 2.62, 6.653], [10.136, 1.412, 7.104], [7.77, 1.315, 12.545], [3.6, 0.35, 10.848], [8.237, 4.099, 6.4], [4.528, 6.225, 8.775], [10.329, 0.454, 12.374], [8.641, 9.618, 8.261], [7.549, 8.554, 5.409], [3.45, 0.905, 12.522], [2.98, 2.44, 12.167], [0.167, 6.698, 8.795], [8.772, 8.165, 7.559], [3.753, 8.69, 9.236], [2.848, 10.018, 9.679], [9.89, 0.076, 7.982], [9.835, 4.268, 10.39], [5.101, 1.01, 12.784], [0.75, 8.021, 7.999], [9.786, 7.292, 11.734], [0.899, 9.806, 11.91], [2.434, 0.303, 8.295], [7.298, 8.682, 10.73], [8.206, 7.762, 11.769], [2.331, 3.477, 11.137], [3.292, 4.29, 10.14], [5.025, 7.752, 8.819], [9.002, 6.321, 5.59], [6.2, 1.764, 10.474], [10.246, 2.674, 8.132], [9.266, 1.65, 12.046], [6.013, 2.256, 8.966], [9.725, 3.084, 12.713], [3.163, 4.462, 7.372], [10.292, 2.836, 9.725], [5.761, 1.259, 16.111], [6.513, 9.796, 11.534], [3.552, 1.296, 6.051], [1.809, 5.321, 7.069], [0.202, 8.413, 12.423], [9.44, 5.14, 6.619], [1.423, 5.681, 8.622], [2.34, 0.419, 6.685], [10.278, 4.431, 11.968], [8.935, 7.883, 5.95], [7.305, 10.165, 7.536], [1.375, 9.654, 10.373], [7.202, 5.38, 14.1], [4.047, 4.688, 8.764], [1.264, 8.144, 6.45], [5.156, 1.198, 8.069], [0.493, 4.634, 6.349], [6.27, 7.819, 9.865], [6.368, 0.879, 11.821], [9.301, 1.763, 10.43], [9.471, 5.82, 8.096], [0.996, 1.225, 6.279], [10.416, 8.448, 5.546], [9.744, 5.881, 12.546], [2.024, 6.709, 6.203], [6.22, 2.295, 5.941], [6.49, 9.203, 6.488], [7.465, 2.416, 8.257], [5.609, 8.139, 7.344], [10.28, 7.101, 10.256], [2.268, 9.375, 6.162], [1.313, 2.581, 10.207], [5.518, 10.246, 5.753], [4.674, 4.459, 24.268], [8.646, 0.495, 20.268], [7.158, 9.708, 22.5], [8.633, 2.709, 23.887], [9.484, 6.386, 20.122], [6.005, 8.189, 20.68], [5.296, 5.846, 18.166], [1.908, 2.705, 22.501], [4.676, 7.957, 24.264], [7.155, 2.71, 22.505], [9.88, 2.717, 22.3], [4.676, 0.958, 24.265], [2.056, 7.302, 14.863], [6.043, 4.459, 22.795], [4.633, 9.71, 22.308], [7.485, 0.318, 17.773], [3.401, 1.234, 19.769], [1.908, 6.205, 22.504], [2.234, 0.953, 24.315], [9.928, 0.96, 24.253], [7.162, 8.365, 17.896], [0.794, 4.456, 22.786], [3.832, 5.418, 12.995], [7.488, 7.96, 24.316], [2.233, 4.453, 24.316], [8.828, 6.769, 16.117], [2.684, 2.782, 17.177], [5.805, 0.728, 20.637], [1.925, 7.557, 18.917], [0.798, 7.954, 22.784], [4.629, 6.211, 22.309], [5.901, 4.424, 20.751], [8.711, 8.412, 20.135], [10.489, 6.667, 18.379], [0.486, 6.81, 16.271], [0.818, 0.639, 16.11], [7.2, 9.698, 19.635], [0.798, 0.955, 22.784], [7.488, 0.958, 24.315], [2.25, 10.053, 12.789], [3.258, 0.13, 16.884], [10.27, 9.74, 20.207], [4.832, 2.741, 20.12], [2.234, 7.956, 24.315], [7.836, 4.299, 17.017], [7.157, 6.208, 22.505], [1.91, 9.706, 22.498], [3.679, 4.55, 17.741], [5.284, 2.983, 18.172], [5.73, 7.504, 13.386], [9.926, 4.461, 24.261], [9.563, 2.53, 20.126], [9.928, 7.957, 24.256], [8.634, 6.207, 23.888], [4.628, 2.714, 22.31], [9.881, 6.209, 22.299], [7.486, 4.458, 24.318], [3.379, 2.704, 23.894], [8.634, 9.707, 23.885], [6.045, 0.958, 22.793], [9.884, 9.709, 22.299], [3.38, 9.704, 23.891], [0.654, 7.784, 20.629], [7.073, 2.412, 17.446], [3.681, 7.549, 19.889], [5.404, 6.283, 20.106], [3.38, 6.204, 23.894], [6.046, 7.959, 22.793], [4.06, 9.757, 20.244], [7.844, 2.726, 19.225], [10.164, 4.485, 20.443], [7.27, 6.278, 17.423], [10.359, 8.782, 15.359], [7.51, 9.421, 15.25], [2.405, 6.045, 17.58], [5.155, 9.721, 18.628], [6.073, 7.086, 15.921], [10.605, 2.543, 18.339], [9.293, -0.18, 16.34], [3.494, 4.179, 19.704], [4.2, 8.795, 15.255], [5.773, 9.585, 16.57], [4.234, 6.377, 14.496], [1.382, 4.498, 11.991], [1.832, 1.082, 18.176], [2.202, 9.506, 15.273], [3.166, 1.019, 14.254], [4.319, 4.393, 15.728], [0.471, 4.935, 15.719], [1.698, 8.459, 17.142], [8.76, 1.895, 16.108], [9.834, 3.612, 16.624], [0.622, 1.097, 20.608], [7.584, 7.207, 14.225], [4.048, 2.316, 15.533], [7.601, 6.111, 19.439], [2.109, 9.597, 19.478], [10.277, -0.376, 18.232]]}, "run_times": ["melt and quench of 2 cells with the learned potential PET-MAD, 64 runs (170 atoms): 4,447 to 6,312 s each on 4 vCPUs (AMD EPYC).", "r²SCAN relaxation, 128 runs (170 atoms): 335 to 3,341 s each on 16 vCPUs (AMD EPYC, Intel Xeon).", "HSE06 single point, 4 runs (170 atoms): 583 to 734 s each on 16 vCPUs (AMD EPYC)."]}